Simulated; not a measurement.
{"formula": "SrZn3", "space_group": "Pmmn", "property": "optical response and colour of a metal", "method": {"name": "r²SCAN", "program": "dft", "known_error": "In our tests on 21 metals, its reflectance near 633 nm missed the measured one by 4 percentage points in the median, but by 19 to 28 in copper, TiN and AuAl₂, and in an earlier test by 38 in VN."}, "notes": ["The spectrum is that of independent particles, without local fields or spin–orbit coupling. The free electrons' damping isn't calculated, but taken as 0.1 eV. The transitions between bands are smeared by 0.1 eV, and their lifetimes, which would smooth peaks and dips, are left out.", "A reflectance is a flat surface's at normal incidence, and the colour is that of its mirror reflection in daylight. They and ε are means over polarisations. The film is free-standing and has that mean ε, and the sunlight is AM1.5G. The sphere is far smaller than the wavelength, and a value for a range is a mean over photon energy. The dip is the lowest clear local minimum from 390 to 750 nm, and its place is only rough.", "The lowest plasmon is taken as the first energy at which ε₁ rises through zero with an ε₂ under 2, or under 5 if that zero is sharp. The strongest peak of energy loss can lie far higher. Over 8 eV ε₁ often grazes zero, so the plasmon can be many eV wide, and another zero could have counted. Its energy hasn't been tested against measurement."], "caution": "The crystal's structure or ground state is in some doubt; see the notes after the results.", "structure": {"origin_choice": 2, "cell": {"a": 4.304, "b": 6.826, "c": 6.053}, "sites": [["Sr", "2a", 0.25, 0.25, 0.1075], ["Zn", "2b", 0.25, 0.75, 0.3409], ["Zn", "4e", 0.25, 0.0498, 0.6078]], "relaxed_in": "r²SCAN", "starting_structure": "a calculated one from the Alexandria database"}, "values": {"unscreened_plasma_energy_of_free_electrons_eV": 5.41, "least_unscreened_plasma_energy_over_polarisations_eV": 2.61, "polarisation_of_plasmon_and_onset": "along a", "lowest_plasmon_eV": 10.19, "interband_onset_eV": null, "reflectance_percent": {"450 nm": 55, "550 nm": 68, "633 nm": 71, "650 nm": 71}, "permittivity_at_633_nm": {"ε1": -10, "ε2": 12}, "dip_in_reflectance": {"wavelength_nm": 410, "reflectance_percent": 43}, "interband_ε2": {"0.5 eV": 56, "0.75 eV": 43, "1 eV": 31, "1.25 eV": 19, "1.5 eV": 16, "2 eV": 11, "3 eV": 6.9, "5 eV": 3.9}, "plasmonic_quality_−ε1/ε2_at_633_nm": 0.82, "colour_CIELAB": {"L*": 86, "a*": -1, "b*": 12, "C*": 12}, "sunlight_absorbed_by_an_opaque_piece_percent": 31, "daylight_through_a_10_nm_film_percent": 38, "width_of_hyperbolic_range_eV": 0.0, "absorption_of_a_small_sphere_in_water_um2_per_um3": {"400 to 700 nm": 27, "700 to 1350 nm": 3.8}, "mean_interband_ε2_from_800_to_2500_nm": 31}, "ground_state": {"method": "r²SCAN", "program": "dft", "energy_above_hull_meV_per_atom": 14, "magnetic_order": "none"}, "notes_on_the_results": {"notes": ["The free electrons' plasma energy is 5.41 eV (6.4 along a, 6.3 along b and 2.6 along c). The plasmon is given for light polarised along a, where the crystal conducts best. With the transitions between bands, the lowest plasmon lies at 10.19 eV, where that polarisation's ε₁ rises through zero and ε₂, with the free electrons' part, is 0.53.", "Up to 8 eV, the mean ε₂ of the transitions between bands has a local peak of 8.3 at 3.4 eV. For light polarised along a, the ε₂ of the transitions between bands is already over 1 at 0.3 eV, the lowest energy that is looked at, so no onset is given. A clear window, in which it stays under 1 just above the plasmon, is looked for only where the plasmon lies under 5 eV.", "At 633 nm, by axis, ε is −17 + 7.9i along a, −14 + 9.2i along b and 0.77 + 20i along c. Depending on the polarisation, it reflects 82% along a, 77% along b and 53% along c, a contrast of 30 points by the unrounded values.", "Between 0.5 and 5 eV, a small sphere of it in water absorbs with its most prominent peak at 2.79 eV, where its cross-section for each volume is 49 μm² per μm³ and ε is −3.2 + 3.6i for the polarisation that absorbs most. By 5 eV that cross-section has risen further, to 149. The sphere's plasmon needs ε₁ near −3.5 and a small ε₂.", "From 0.42 eV to 1.99 eV, ε₁ is negative for one polarisation and positive for another, and that is the widest of several such stretches. But to count as hyperbolic it has to be larger in size than ε₂ in both, and no such range is 0.05 eV wide. Within that stretch it comes nearest at 0.58 eV, where ε is −123 + 88i along a, −118 + 76i along b and 13 + 32i along c.", "The remaining notes are on the crystal's structure and ground state.", "Learned potentials relaxed some other structures of this formula and put them higher, and DFT didn't calculate them, so one may still be lower."]}, "run_times": {"this_property": ["r²SCAN single point with independent-particle optics (8 atoms, 350 k-points, 175-point k-mesh for the optics, 109 bands, k·p interpolation between the k-points): 48 s on 4 vCPUs (AMD EPYC)."]}}